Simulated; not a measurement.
{"formula": "CoAu2Sn6", "space_group": "P2_1/c", "property": "orbital make-up of the electronic states", "method": {"name": "r²SCAN, with Löwdin's projections of the states", "program": "our DFT code", "known_error": "In our tests on 61 crystals, our DFT code and VASP agreed within 0.05 eV on a centre and 1 point on a share nine times in ten, but another choice of orbitals often changes a share by 10 to 60% of itself, and typically moves a centre by 0.1 eV, or by 0.3 for an early metal's d and 0.7 for a metal's p."}, "notes": ["Our DFT code projects the states on free atoms' orbitals, made orthogonal by Löwdin's method, and our own script averages over energy, so counts and shares are approximate.", "A shell's centre is the mean energy of the middle 80% of its filled states, over all its element's atoms, and its marks are the means around their 10% and 90% points. Its count includes its share of the bonds, so a formally empty shell has one too.", "Energies are from the Fermi level, and states are counted down to −12 eV, or −17 for Sn 5s and Sn 5p. A shell may have gaps between its marks, so its centre is a mean and needn't be a level. Weight in a distant band can pull a mark far out, and the centre too.", "Densities of states are of both spins, and are converged to about 5%, except beside narrow peaks and in dips. Those at the Fermi level are averaged over about 0.1 eV, so beside a steep edge they take in its tail.", "The rest of the states lies in shells that aren't named, such as most elements' outer s, or in no orbital, as between the atoms. Most metals' empty p shells aren't projected on, so their neighbours' counts and shares take in part of that weight.", "These states are calculated without spin–orbit coupling, which would split Au 5d and Sn 5p.", "The remaining notes are on the crystal's structure and ground state.", "r²SCAN puts the magnetic metals Cr, Fe and Co too low in energy beside many of their compounds, so one that has been made can seem unstable, most of all where that element is among its competing phases. r²SCAN puts grey tin, the reference for Sn, about 0.1 eV per atom too far below white tin, the metal (against the real difference in Mehl et al., arXiv:2010.07168). So a metal's formation energy can be about 0.1 eV too high for each Sn atom, as our fit to measured intermetallics also finds, with a wide scatter. That changes its energy above the hull only where elemental Sn is a competing phase.", "r²SCAN can give a metal moments that are too large, or that the real one lacks, and can choose the wrong order."], "caution": "The crystal's structure or ground state is in some doubt; see the notes after the results.", "values": {"filled_shells": {"Co 3d": {"electrons_per_atom": 8.0, "centre_eV": -1.8, "lower_mark_eV": -3.3, "upper_mark_eV": -0.7}, "Au 5d": {"electrons_per_atom": 9.6, "centre_eV": -5.15, "lower_mark_eV": -6.3, "upper_mark_eV": -3.7}, "Sn 5s": {"electrons_per_atom": 1.6, "centre_eV": -7.05, "lower_mark_eV": -10.1, "upper_mark_eV": -2.1}, "Sn 5p": {"electrons_per_atom": 2.5, "centre_eV": -3.52, "lower_mark_eV": -8.2, "upper_mark_eV": -0.7}}, "states_at_the_fermi_level_per_eV_per_atom": 0.47, "mean_states_per_eV_per_atom_in_ranges_from_the_fermi_level": {"−1.5 to 0 eV": 0.59, "−0.3 to 0 eV": 0.45, "0 to 0.3 eV": 0.44, "0 to 1.5 eV": 0.45}, "shares_at_the_fermi_level_percent": {"Sn 5p": 53, "Co 3d": 22, "Sn 5s": 12, "Au 5d": 5, "the rest": 8}, "states_at_the_fermi_level_per_eV_per_atom_of_its_element": {"Co 3d": 0.94, "Au 5d": 0.1, "Sn 5s": 0.086, "Sn 5p": 0.38}}, "structure": {"cell": {"a": 7.23, "b": 6.637, "c": 11.009, "beta": 129.38}, "sites": [["Co", "2a", 0, 0, 0], ["Au", "4e", 0.2336, 0.1716, 0.744], ["Sn", "4e", 0.0959, 0.1639, 0.43], ["Sn", "4e", 0.2826, 0.6426, 0.4512], ["Sn", "4e", 0.3873, 0.5639, 0.7833]], "relaxed_in": "r²SCAN", "starting_structure": "a calculated one from the Alexandria database"}, "ground_state": {"method": "r²SCAN", "program": "our DFT code", "energy_above_hull_meV_per_atom": 118, "magnetic_order": "antiferromagnetic", "kind_of_order_is_decided_in_this_method": false}, "notes_on_the_results": {"notes": ["Within 1.5 eV of the Fermi level the density of states, per eV and atom and averaged over about 0.1 eV, is highest (0.85) at the lower end of that range. Within 1.5 eV of the Fermi level it is lowest (0.40) at +0.30 eV.", "The remaining notes are on the crystal's structure and ground state.", "The magnetic order is undecided, since the lowest states are too close to rank with confidence."]}, "run_times": {"this_property": ["Our DFT code, r²SCAN single point with density of states, 2 runs (36 atoms, 80 k-points, 441-point k-mesh for the density of states, spin-polarised): 19 to 35 min each on 16 vCPUs (Intel Xeon)."]}}